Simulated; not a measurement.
{"formula": "CsRb2Mo3F12", "space_group": "R-3m", "property": "Bader charges", "method": {"name": "r²SCAN+U (U = 2.7 eV on Mo), with Bader's analysis of the density", "program": "our DFT code", "known_error": "In our tests on over 100 crystals, our DFT code's and VASP's mean charges of an element differed by 0.01 e in the median, and by about 0.3 e at most, in perchlorates, where our DFT code's match a calculation with all the electrons."}, "notes": ["A Bader charge is not an oxidation state: in a salt it's usually smaller, and in an alloy it also counts how the atoms share the space.", "Our own script averages the atoms' charges, and gives any maximum of the density on a bond between two like atoms of a non-metal or metalloid to those atoms.", "The remaining notes are on the crystal's structure and ground state.", "The gap in r²SCAN+U may be too narrow, but a U on Mo or W can also open a gap in a crystal that is really a metal.", "r²SCAN+U can choose the wrong magnetic order, or give one to a crystal that really has none."], "caution": "The crystal's structure or ground state is in some doubt; see the notes after the results.", "values": {"mean_charges_e": {"Cs": 0.92, "Rb": 0.94, "Mo": 2.18, "F": -0.78}, "mean_basin_volumes_Å3": {"Cs": 32.1, "Rb": 30.8, "Mo": 13.0, "F": 16.6}}, "structure": {"cell": {"a": 7.795, "c": 19.344}, "sites": [["Cs", "3a", 0, 0, 0], ["Rb", "6c", 0, 0, 0.3728], ["Mo", "9d", 0.5, 0, 0.5], ["F", "18h", 0.1307, 0.8693, 0.145], ["F", "18h", 0.1351, 0.8649, 0.7312]], "relaxed_in": "r²SCAN+U (U = 2.7 eV on Mo)", "starting_structure": "a calculated one from the Alexandria database"}, "ground_state": {"method": "r²SCAN+U", "program": "our DFT code", "energy_above_hull_meV_per_atom": 28, "magnetic_order": "ferromagnetic", "kind_of_order_is_decided_in_this_method": false}, "notes_on_the_results": {"notes": ["The basins leave out 2% of the cell, where the density is under 0.001 electrons per bohr³.", "The remaining notes are on the crystal's structure and ground state.", "The magnetic order is undecided, since the lowest states are too close to rank with confidence.", "The gap depends on the order: in r²SCAN+U and on the same k-points, another state, with a net moment of 3.0 μB per formula unit, has a gap that is 0.18 eV narrower."]}, "run_times": {"this_property": ["Our DFT code, r²SCAN+U single point with Bader charges (18 atoms, 128 k-points, spin-polarised): 17 s on 16 vCPUs (AMD EPYC)."]}}